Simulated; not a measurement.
{"property": "capture of carriers at a defect's level", "host": "β-Si₃N₄", "formula": "Si3N4", "space_group": "P6_3/m", "defect": "P on a site of Si", "symbol": "P_Si", "level": "(+1/0)", "series": ["Capture at the levels of P_Si in β-Si₃N₄", "Capture at the (+1/0) level of P_Si in β-Si₃N₄, alone and with a neighbouring defect", "Capture at the (+1/0) level of defects on a site of Si in β-Si₃N₄", "Capture at the (+1/0) level of P on a cation's site, in several hosts"], "method": "Every value is calculated by DFT, and not measured, in our plane-wave PAW DFT code. Each is under its method's name: the screened hybrid HSE06; DD-r²SCAN, which is r²SCAN with a share of 1/ε∞ = 0.248 of unscreened exact exchange; the middle-range hybrid HISS; or plain r²SCAN, whose gap is too narrow. The cell has 168 sites, on r²SCAN's lattice, with one mean-value k-point and smooth cutoffs centred on 480 eV (HSE06 and HISS) and 510 eV (DD-r²SCAN and r²SCAN). Each charge's start came from a search of many sites, shapes and spins in r²SCAN and HSE06, on an earlier build. HSE06 relaxed those starts. To find two states that a downhill path joins, one charge's structure is then given the other charge and relaxed. Each method relaxed both states at those spins, and followed each along the line through the minima, with closed shells kept unpolarised. Lower electronic states were searched for at both minima's structures, and not at the other points. The points take a looser SCF tolerance than the default, which moved a test's energy by under 0.2 meV. Where the carrier leaves its orbital on the defect, the difference of the two curves is extended as a straight line. Levels have Kumagai and Oba's correction (Phys. Rev. B 89, 195205), and count from that method's own band edges. The ions beyond the cell are added, as a second vibration that a point charge displaces, to the relaxation energies, Huang–Rhys factors, light, barriers and cross-sections. Cross-sections follow Alkauskas, Yan and Van de Walle (Phys. Rev. B 90, 075202), on each method's anharmonic curves. All take HSE06's electron–phonon coupling with the bands within 26 meV of the edge, uncorrected for the cell's charge, and a point charge's Sommerfeld factor at HSE06's harmonic mean mass. That analysis is by our own code. There is no spin–orbit coupling, dispersion term, vibrational entropy or narrowing of the gap by vibrations.", "lab_check": {"result": "This kind missed most of the marks that were set before it was compared with measurements. Only its levels passed. The figures are HSE06's, mostly for Si, Ge and GaN, and no gate oxide or silicon nitride was checked.", "levels": "Passed in HSE06 and DD-r²SCAN, and missed in the other two. 55 of 57 were found, and missed by 0.13 eV on average (10% of the gap), and by up to 0.67. DD-r²SCAN's missed by 0.13, HISS's by 0.18 and r²SCAN's by 0.28. Differences within a host missed by 0.14 eV, which is 90% of their mean size, though those over 0.2 eV had the right sign in 93% of pairs. The only three in oxides (Ga₂O₃ and ZnO) were all about 0.4 eV too shallow (34 to 71% of their depth). HSE06's gaps of GaN and AlN are 8% too narrow, and the other hybrids' 5 to 16% too wide. Oxides' gaps may be further off.", "relaxation_energies": "Missed. 20 were too large by 0.17 eV on average (53% of the measured mean), as an offset and not a factor, and the other hybrids' were larger still. In GaN about 0.07 eV of that comes from how the measured ones are defined. Changes within a host were good to 28%, and those over 0.1 eV had the right sign in 96% of pairs. Ten phonon energies were 37% too low, largely as they leave out the ions beyond the cell.", "light": "Missed. All 16 energies were too low, by 0.45 eV on average (17%; DD-r²SCAN's missed by 12% and HISS's by 11%) and by up to 1.3 in ZnO, though changes over 0.2 eV within a host all had the right sign. Ten widths in GaN were within 11% on average, but their order was unreliable.", "cross_sections": "Missed badly. 30 of 44 got a value. The 16 that release under three times their relaxation energy were off by a median factor of 10, and by up to 10⁵. The other 14 were off by a median factor of about 6,000, and by up to 10¹⁰ or more, nearly all too low, as were all 7 at attractive centres.", "barriers": "Missed. The cross-sections' own had a value for only 11, which missed by 0.02 eV on average, or as much as their size. Of the 16 classical barriers on the curves, 8 were under 0.1 eV, and the rest were 0.12 to 2.3 eV. So a high barrier or a small cross-section here doesn't show that the real capture is slow."}, "known_error": "A random sample, of 69 levels of 25 defects, was repeated in HSE06 in a cell about twice as large, at one k-point. In gaps over 2 eV the levels moved by 0.3% of the gap on average, the relaxation energies by 1.5% of their mean and the barriers by 5% of theirs. In narrower gaps those were 1.3%, 7% and 27%, the last mostly in a few cases. Cross-sections typically moved under twofold, but at worst by over 10⁵ (in Ge). By the later, fuller set of those repeats, about one in nine distances between the minima, and one in seven Huang–Rhys factors, moved by 10% or more. Searching 26 crossings in all coordinates changed their barriers by about 20% of their mean, and lowered 5 by over 0.1 eV. In a small cell, VASP's HSE06 repeated 172 sums of the two relaxation energies to 0.3% of their mean in the wider gaps, and to 0.5% in the narrower. In one more it ended in another electronic state, and was 55% higher. A barrier that rests on an extended curve is rough. Searching 61 defects again, with three times the random moves, found a lower state at 7 of their 183 stable charges (4%).", "definitions": "Q is the mass-weighted distance along the straight line from the higher charge's minimum (x = 0) to the lower's (x = 1). A charge's relaxation energy is its energy at the other's structure above its own minimum. Its phonon energy is from the cell's curvature along Q about that minimum, and its Huang–Rhys factor counts the phonons in its relaxation. A barrier on the curves is the least classical energy at which the two states meet, with the carrier at its band's edge. Tunnelling or a crossing off the line can make a real activation energy far lower, and a repulsive centre's field adds to it. Marcus's is (released − λ)²/4λ, for the mean relaxation energy λ, where the two are within twofold. A capture is inverted if it releases more than the final charge's relaxation energy. Light's energies are vertical ones, between the level and that band's edge. They're given where they lie in the gap and both charges keep the carrier on the defect, and don't show that it glows. A width is at half height, for a Gaussian. It takes one vibration along the line for all those in the cell, and so is narrower than they would give wherever soft and stiff ones both take part. A cross-section is for direct capture by many phonons alone, into one final structure, and is the coefficient over √(3kT/m), with the density-of-states mass. It leaves out capture through excited or hydrogen-like states, other vibrations, Auger capture and light, so a real one can be far larger. The carrier is taken to be in its band, though many oxides trap holes by themselves. A host's atom between the sites, with an empty site beside it, has sometimes just swung aside by about 1 Å, with its bonds whole. A small v is a vacancy.", "notes_with_values_in_HSE06_unless_they_name_another_method": ["Some of these results are doubtful; see the notes after them."], "band_gap_eV": {"HSE06": 5.77, "DD-r²SCAN": 6.95, "HISS": 6.62, "r²SCAN": 4.99}, "level_above_valence_band_eV": {"HSE06": 4.73, "DD-r²SCAN": 5.28, "HISS": 5.37, "r²SCAN": 4.01}, "distance_between_the_minima_u½Å": {"HSE06": 2.01, "DD-r²SCAN": 2.02, "HISS": 1.99, "r²SCAN": 2.03}, "longest_move_of_an_atom_Å": {"HSE06": 0.24, "DD-r²SCAN": 0.24, "HISS": 0.24, "r²SCAN": 0.24}, "part_of_each_relaxation_energy_from_ions_beyond_the_cell_eV": 0.21, "states": [{"charge": 1, "net_spin_μB": 0, "structure_in_HSE06": "One P lies on a 4-fold site of Si, with 4 N at 1.65 to 1.66 Å.", "relaxation_energy_eV": {"HSE06": 1.96, "DD-r²SCAN": 2.1, "HISS": 2.11, "r²SCAN": 1.95}, "phonon_energy_meV": {"HSE06": 61, "DD-r²SCAN": 64, "HISS": 65, "r²SCAN": 61}, "Huang_Rhys_factor": {"HSE06": 30.0, "DD-r²SCAN": 31.0, "HISS": 31.0, "r²SCAN": 30.0}}, {"charge": 0, "net_spin_μB": 1, "structure_in_HSE06": "One P lies on a 4-fold site of Si, with 4 N at 1.67 to 1.81 Å.", "relaxation_is_a_rough_one_from_an_extended_curve_in": "HSE06, HISS and r²SCAN", "relaxation_energy_eV": {"HSE06": 1.18, "DD-r²SCAN": 1.19, "HISS": 1.4, "r²SCAN": 1.19}, "phonon_energy_meV": {"HSE06": 55, "DD-r²SCAN": 58, "HISS": 59, "r²SCAN": 54}, "Huang_Rhys_factor": {"HSE06": 19.0, "DD-r²SCAN": 18.0, "HISS": 22.0, "r²SCAN": 20.0}}], "electron_capture": {"reaction": "P_Si(+1) + e⁻ → P_Si(0)", "centre": "attractive", "energy_released_eV": {"HSE06": 1.04, "DD-r²SCAN": 1.67, "HISS": 1.26, "r²SCAN": 0.98}, "barrier_rests_on_an_extended_curve_in": "HSE06, DD-r²SCAN, HISS and r²SCAN", "barrier_on_the_curves_eV": {"HSE06": 0.01, "DD-r²SCAN": 0.01, "HISS": 0.01, "r²SCAN": 0.01}, "Marcus's_barrier_eV": {"HSE06": 0.05, "DD-r²SCAN": 0.0, "HISS": 0.04, "r²SCAN": 0.06}, "emitted_light_eV": {"DD-r²SCAN": 0.48}, "absorbed_light_that_frees_the_carrier_eV": {"HSE06": 3.0, "DD-r²SCAN": 3.77, "HISS": 3.37, "r²SCAN": 2.93}, "doubts_on_the_cross_section": "A value over 6.0e-14 cm² passes what s-wave scattering allows at 300 K, so it only shows that the capture is very fast.", "direct_multiphonon_cross_section_at_300_K_cm²": {"HSE06": 8.8e-13, "DD-r²SCAN": 7.1e-13, "HISS": 7.8e-13, "r²SCAN": 7.2e-13}, "its_range_among_the_hybrids_in_decades": 0.1, "in_HSE06": {"coupling_eV_per_u½Å": 0.097, "coupling_taken_at": "P_Si(0)", "Sommerfeld_factor_at_300_K": 14.0, "coefficient_at_300_K_cm³_per_s": 1.2e-05, "cross_section_cm²": {"150 K": 1.9e-12, "450 K": 5.4e-13}, "its_activation_energy_near_300_K_eV": -0.03}}, "hole_capture": {"reaction": "P_Si(0) + h⁺ → P_Si(+1)", "centre": "neutral", "energy_released_eV": {"HSE06": 4.73, "DD-r²SCAN": 5.28, "HISS": 5.37, "r²SCAN": 4.01}, "Marcus's_barrier_eV": {"HSE06": 1.59, "DD-r²SCAN": 2.01, "HISS": 1.85, "r²SCAN": 0.95}, "emitted_light_eV": {"HSE06": 2.76, "DD-r²SCAN": 3.18, "HISS": 3.25, "r²SCAN": 2.06}, "its_width_at_0_K_eV": {"HSE06": 0.87, "DD-r²SCAN": 0.9, "HISS": 0.92, "r²SCAN": 0.86}, "absorbed_light_that_frees_the_carrier_eV": {"DD-r²SCAN": 6.47}, "direct_multiphonon_cross_section_at_300_K_cm²": {"HSE06": 3.3e-24, "DD-r²SCAN": "under 1e-24", "HISS": "under 1e-24", "r²SCAN": 3.3e-21}, "in_HSE06": {"coupling_eV_per_u½Å": 0.017, "coupling_taken_at": "P_Si(0)", "Sommerfeld_factor_at_300_K": 1.0, "coefficient_at_300_K_cm³_per_s": 3.8e-17, "cross_section_cm²": {"150 K": "under 1e-24", "450 K": 2.5e-23}, "its_activation_energy_near_300_K_eV": 0.1}}, "agreement_between_methods": {"the_level_lies": {"in the gap's upper half": "HSE06, DD-r²SCAN, HISS and r²SCAN"}, "the_lower_barrier_on_the_curves_is": {"the electron's": "HSE06, DD-r²SCAN, HISS and r²SCAN"}, "the_electron's_capture_is": {"not inverted": "HSE06, HISS and r²SCAN", "inverted": "DD-r²SCAN"}, "the_hole's_capture_is": {"inverted": "HSE06, DD-r²SCAN, HISS and r²SCAN"}, "range_of_λ_among_the_hybrids_as_percent_of_its_mean": 11}, "atoms_in_HSE06": {"orbital_that_takes_the_carrier": "By Löwdin's projections at x = 0.5 and one k-point, which can make like atoms differ, it has 32% on P1 (mostly p), 11% on Si1 (mostly p), 6% on N3 (mostly s), 6% on N2 (mostly s), 5% on Si5 (mostly p) and 5% on N4 (mostly s), and 4% on the half of the atoms that is furthest from the defect.", "columns": "atom | place at x = 0, in Å from the defect's middle | move to x = 1, in Å | moments at x = 0 and 1, in μB | Bader charges likewise", "nearest_atoms": ["P1 | 0.00 0.00 0.00 | -0.08 0.07 -0.21 | 0.00 0.33 | 3.59 2.97", "N1 | -1.52 -0.65 0.00 | -0.06 -0.04 0.04 | 0.00 0.07 | -2.31 -2.30", "N2 | 0.81 -0.44 1.38 | -0.03 0.03 -0.07 | 0.00 0.01 | -2.31 -2.27", "N3 | 0.81 -0.44 -1.38 | 0.11 -0.10 -0.04 | 0.00 0.10 | -2.31 -2.34", "N4 | -0.17 1.65 0.00 | 0.03 0.08 0.03 | 0.00 0.08 | -2.31 -2.32", "Si1 | -0.02 -0.01 -2.91 | -0.01 0.02 0.10 | 0.00 0.12 | 3.19 3.14", "Si2 | -0.02 -0.01 2.91 | 0.01 0.01 -0.07 | 0.00 0.00 | 3.19 3.18", "Si3 | -1.78 -2.42 0.00 | -0.01 -0.01 0.01 | 0.00 0.02 | 3.19 3.19", "Si4 | -0.20 2.66 1.47 | 0.02 0.03 0.02 | 0.00 0.03 | 3.19 3.18", "N5 | 0.83 -0.47 -4.34 | -0.01 0.02 0.04 | 0.00 0.00 | -2.39 -2.38"]}, "curves_in_HSE06": {"columns": "x | Q in u½Å | the cell's energy in eV above its own minimum, of P_Si(+1) | of P_Si(0). Brackets mark a point that the curve leaves out, as one charge's electrons are changing their state there or before it, and a dash one that wasn't obtained.", "points": ["-1.17 | -2.35 | 2.607 | –", "-0.86 | -1.74 | 1.405 | –", "-0.57 | -1.14 | 0.604 | (1.283)", "-0.28 | -0.56 | 0.143 | (0.882)", "0.00 | 0.00 | 0.000 | (0.743)", "0.25 | 0.50 | 0.113 | 0.588", "0.50 | 1.01 | 0.449 | 0.306", "0.75 | 1.51 | 1.001 | 0.085", "1.00 | 2.01 | 1.759 | 0.000", "1.33 | 2.67 | 3.044 | 0.170", "1.61 | 3.24 | 4.386 | 0.613", "1.91 | 3.84 | 5.996 | 1.405", "2.23 | 4.48 | (7.785) | 2.598"]}, "host_crystal": {"primitive_cell_Å": ["0.0000 0.0000 -2.9061", "3.8027 -6.5865 0.0000", "-7.6055 0.0000 0.0000"], "supercell_matrix": [[0, 2, 1], [0, 1, -1], [-4, -1, 0]], "nearest_image_Å": 13.2, "means_over_directions_in_r²SCAN": {"optical_permittivity": 4.02, "static_permittivity": 7.75, "mean_longitudinal_optical_phonon_meV": 130}, "masses_of_one_band_and_valley_in_HSE06": {"electron": {"density_of_states": 0.71, "harmonic_mean": 0.47}, "hole": {"density_of_states": 1.0, "harmonic_mean": 0.96}}}, "notes_on_the_results": {"notes_with_values_in_HSE06_unless_they_name_another_method": ["P_Si(0) is never the lowest charge (a negative U), by at least 0.72 eV: +1 and -1 are equal at 4.01 eV from the valence band's edge.", "In DD-r²SCAN the carrier changes its orbital on the defect between the minima. The curves keep to one orbital, so barriers beyond that change are less sure."]}, "run_times": ["HSE06 relaxation and search for lower electronic states in our DFT code, 3 runs (168 atoms): 16 to 26 s each on one H100.", "HSE06 in our DFT code: both charges' relaxations, the points of both curves, and the searches for lower electronic states (168 atoms): 117 s on one H100.", "HSE06 relaxation of the perfect supercell, and band edges in the primitive cell, in our DFT code (168 atoms): 27 s on one H200.", "HSE06 electron–phonon couplings with the band edges in our DFT code (168 atoms): 110 s on one H100.", "DD-r²SCAN in our DFT code: both charges' relaxations, the points of both curves, and the searches for lower electronic states (168 atoms): 155 s on one H100.", "DD-r²SCAN relaxation of the perfect supercell, and band edges in the primitive cell, in our DFT code (168 atoms): 17 s on one H200.", "HISS in our DFT code: both charges' relaxations, the points of both curves, and the searches for lower electronic states (168 atoms): 192 s on one H100.", "HISS relaxation of the perfect supercell, and band edges in the primitive cell, in our DFT code (168 atoms): 37 s on one H200.", "r²SCAN in our DFT code: both charges' relaxations, the points of both curves, and the searches for lower electronic states (168 atoms): 584 s on 32 vCPUs (AMD EPYC 9755).", "r²SCAN relaxation of the perfect supercell, and band edges in the primitive cell, in our DFT code (168 atoms): 12 s on 32 vCPUs (AMD EPYC)."]}